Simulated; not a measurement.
{"material": "GaN with Zn on 33.3% of the cation sites and Ta on 16.7% of the cation sites, stress-free", "wanted": "its permittivity, stiffness and piezoelectric constants", "series": ["GaN with 16 X on cation sites and 8 Ta on cation sites, in a cell of 48 formula units, stress-free: the element X changes", "GaN with 16 Zn on cation sites and 8 X on cation sites, in a cell of 48 formula units, stress-free: the element X changes", "GaN with 2n Zn on cation sites and n Ta on cation sites, in a cell of 48 formula units, stress-free: the number n changes"], "method": "Plane-wave PAW DFT in our DFT code, at 0 K, in a neutral periodic cell of 48 formula units, Ga24Zn16Ta8N48, with a smooth cutoff centred at 570 eV (510 in HSE06). Structures were searched with the learned potential PET-MAD, and relaxed on the forces of r²SCAN+rVV10. The cations are in one fixed quasi-random arrangement. The cell's a and c are relaxed, and it keeps its hexagonal shape. Values in r²SCAN, PBEsol, LDA and HSE06 are each relaxed again in that functional, on its own lattice. Gaps are between the last filled and the first empty level on four k-points that include Γ, after a search for lower electronic states. Optical permittivities and Born charges are by perturbation theory, on k-points that our DFT code refines. The ions' harmonic response, the stiffness and the Berry phases are by finite differences on a shifted 2×2×2 k-mesh, and in HSE06 on those four points.", "definitions": "Permittivities are relative and at fixed strain, stiffnesses are at fixed field, and piezoelectric constants are the proper ones. All are those of one domain, with no part from moving walls, hopping defects or a change of phase. Axis 3 is c, from a cation to the anion that it bonds along c, and the tensors are averaged about it. d33f = e33/C33 and e31f = e31 − e33·C13/C33 are a clamped film's, kt² = e33²/(e33² + ε₀·ε33·C33), and the sound speed is the longitudinal one at open circuit. The effective polar frequency is that at which one vibration with all the Born charges' strength would give the ions' part of the permittivity. The shifts are means along axis 3, for a field or a strain along it, and linearity is tested only there. Coordinations are Hoppe's effective ones.", "known_errors": ["Mean errors of r²SCAN+rVV10 against measurements at room temperature, with marks that were set beforehand: undoped wurtzites' stiffness, 5% on 15 values (mark 10%); undoped wurtzites' piezoelectric constants, 17% on 6 values (mark 20%); undoped wurtzites' static permittivity, 8% on 5 values (mark 15%); d33 in wurtzite alloys other than AlScN, 57% on 4 values (mark 30%), which misses; their gain in d33, 37% on 6 changes with doping (mark 50%); wurtzites' optical permittivity, 12% on 11 values (mark 10%) and 37% on 5 changes with doping (mark 50%), which misses.", "For GaN alone, the sizes were off by these amounts: static permittivity +0 to +1% (2 values); stiffness −2 to +5% (5 values); optical permittivity +1% (1 value).", "Most alloys' measured values are films' or resonators', and laboratories differ by up to about half, so that error may not all be the method's. Strained films, GaN's piezoelectric constants and hosts other than AlN, GaN and ZnO weren't checked against measurements.", "Against denser k-meshes, in three alloys, the semilocal permittivities, stiffnesses and e33 moved by 0.2% at most, and the shears' e by under 2%.", "In 8 polar cells VASP, along our DFT code's patterns of shifts, differed on average by 12.6% in the ions' part of ε33, 1.2% in e33 and 0.3% in C33.", "In 12 nitride alloys, the standard deviation between two or three quasi-random arrangements was 0 to 8% in e33, 1 to 12% in d33f and 0 to 5% in ε33."], "phases": {"wurtzite": {"static_permittivity_33": {"r²SCAN+rVV10": 14.11, "r²SCAN": 14.23, "PBEsol": 15.33, "LDA": 14.92, "HSE06": 13.91}, "static_permittivity_11": {"r²SCAN+rVV10": 11.45, "r²SCAN": 11.56, "PBEsol": 12.32, "LDA": 11.89, "HSE06": 11.09}, "optical_permittivity_33": {"r²SCAN+rVV10": 6.61, "r²SCAN": 6.55, "PBEsol": 7.38, "LDA": 7.32, "HSE06": 5.93}, "optical_permittivity_11": {"r²SCAN+rVV10": 6.27, "r²SCAN": 6.22, "PBEsol": 6.98, "LDA": 6.87, "HSE06": 5.67}, "e33_C_per_m2": {"r²SCAN+rVV10": 1.41, "r²SCAN": 1.24, "PBEsol": 1.41, "LDA": 1.63, "HSE06": 1.21}, "e31_C_per_m2": {"r²SCAN+rVV10": -0.42, "r²SCAN": -0.38, "PBEsol": -0.43, "LDA": -0.47, "HSE06": -0.36}, "e15_C_per_m2": {"r²SCAN+rVV10": -0.19, "r²SCAN": -0.15, "PBEsol": -0.17, "LDA": -0.2, "HSE06": -0.15}, "d33_pm_per_V": {"r²SCAN+rVV10": 8.2, "r²SCAN": 7.1, "PBEsol": 8.8, "LDA": 9.7, "HSE06": 7.1}, "d31_pm_per_V": {"r²SCAN+rVV10": -3.1, "r²SCAN": -2.7, "PBEsol": -3.4, "LDA": -3.7, "HSE06": -2.6}, "d15_pm_per_V": {"r²SCAN+rVV10": -2.7, "r²SCAN": -2.2, "PBEsol": -2.7, "LDA": -3.0, "HSE06": -2.0}, "d33f_pm_per_V": {"r²SCAN+rVV10": 5.59, "r²SCAN": 4.95, "PBEsol": 5.92, "LDA": 6.44, "HSE06": 4.94}, "e31f_C_per_m2": {"r²SCAN+rVV10": -1.02, "r²SCAN": -0.88, "PBEsol": -1.03, "LDA": -1.19, "HSE06": -0.85}, "thickness_coupling_kt2_percent": {"r²SCAN+rVV10": 5.9, "r²SCAN": 4.7, "PBEsol": 5.8, "LDA": 7.3, "HSE06": 4.6}, "C33_GPa": {"r²SCAN+rVV10": 253, "r²SCAN": 252, "PBEsol": 239, "LDA": 253, "HSE06": 245}, "C11_GPa": {"r²SCAN+rVV10": 281, "r²SCAN": 278, "PBEsol": 267, "LDA": 286, "HSE06": 279}, "C12_GPa": {"r²SCAN+rVV10": 131, "r²SCAN": 125, "PBEsol": 124, "LDA": 136, "HSE06": 123}, "C13_GPa": {"r²SCAN+rVV10": 106, "r²SCAN": 101, "PBEsol": 102, "LDA": 112, "HSE06": 99}, "C44_GPa": {"r²SCAN+rVV10": 69, "r²SCAN": 70, "PBEsol": 64, "LDA": 68, "HSE06": 73}, "sound_speed_along_c_km_per_s": {"r²SCAN+rVV10": 6.2, "r²SCAN": 6.17, "PBEsol": 6.03, "LDA": 6.16, "HSE06": 6.1}, "gap_eV": {"r²SCAN+rVV10": 1.2, "r²SCAN": 1.21, "PBEsol": 0.85, "LDA": 0.99, "HSE06": 2.09}, "lattice_constants_A": {"r²SCAN+rVV10": [3.259, 5.206], "r²SCAN": [3.267, 5.224], "PBEsol": [3.26, 5.21], "LDA": [3.228, 5.158], "HSE06": [3.274, 5.223]}, "what_explains_them_in_r²SCAN+rVV10": {"c_over_a": 1.598, "mean_u": 0.3814, "least_and_most_buckling_of_a_column_A": [0.51, 0.73], "volume_per_cation_site_A3": 23.94, "density_g_per_cm3": 6.993, "by_element": {"Ga": {"coordination": 3.9, "bond_A": 1.946, "bader_charge_e": 1.66, "born_charge_11_33_e": [2.79, 2.88], "shift_against_N_pm_per_MV_per_cm": 0.33, "shift_against_N_pm_per_percent_of_strain": 0.94}, "Ta": {"coordination": 3.9, "bond_A": 1.948, "bader_charge_e": 2.49, "born_charge_11_33_e": [3.87, 4.49], "shift_against_N_pm_per_MV_per_cm": 0.31, "shift_against_N_pm_per_percent_of_strain": 1.94}, "Zn": {"coordination": 3.8, "bond_A": 2.018, "bader_charge_e": 1.12, "born_charge_11_33_e": [1.94, 2.11], "shift_against_N_pm_per_MV_per_cm": 0.4, "shift_against_N_pm_per_percent_of_strain": 0.88}, "N": {"coordination": 3.9, "bond_A": 1.972, "bader_charge_e": -1.62, "born_charge_11_33_e": [-2.68, -2.89]}}, "largest_shear_stress_that_the_held_shape_leaves_GPa": 0.5, "effective_polar_frequency_11_33_per_cm": [502, 447], "ions'_part_of_the_permittivity_33": {"linear": 7.5, "between fields of ±1 MV/cm": 7.51}, "with_the_ions_clamped": {"e33_C_per_m2": -0.9, "C33_GPa": 412}, "ions'_part_of_e33_C_per_m2": {"linear": 2.31, "between strains of ±0.5%": 2.31}}}}, "changes": {"from": "GaN, stress-free", "the wurtzite phase's static permittivity along c": {"r²SCAN+rVV10": 3.57, "r²SCAN": 3.6, "PBEsol": 4.14, "LDA": 4.22, "HSE06": 3.63, "methods_agree_on_the_sign": "yes"}, "the wurtzite phase's e33, in C/m²": {"r²SCAN+rVV10": 0.62, "r²SCAN": 0.51, "PBEsol": 0.66, "LDA": 0.82, "HSE06": 0.44, "methods_agree_on_the_sign": "yes"}, "the wurtzite phase's d33 with its plane clamped, in pm/V": {"r²SCAN+rVV10": 3.63, "r²SCAN": 3.13, "PBEsol": 3.96, "LDA": 4.46, "HSE06": 3.02, "methods_agree_on_the_sign": "yes"}, "the wurtzite phase's thickness coupling kt², in %": {"r²SCAN+rVV10": 4.3, "r²SCAN": 3.3, "PBEsol": 4.3, "LDA": 5.6, "HSE06": 3.0, "methods_agree_on_the_sign": "yes"}, "the wurtzite phase's C33, in GPa": {"r²SCAN+rVV10": -151, "r²SCAN": -147, "PBEsol": -143, "LDA": -156, "HSE06": -156, "methods_agree_on_the_sign": "yes"}}, "r²SCAN+rVV10_structure_of_the_wurtzite_phase": {"cell_A": [[9.776, 0.0, 0.0], [0.0, 11.289, 0.0], [0.0, 0.0, 10.413]], "fractional_positions": {"Ga": "0.9905 0.0020 0.9951; 0.1663 0.2548 0.9950; 0.9921 0.0006 0.5028; 0.1696 0.2568 0.4996; 0.9948 0.1719 0.7561; 0.1602 0.4213 0.7587; 0.9978 0.6596 0.2424; 0.9976 0.4914 0.5020; 0.9798 0.6549 0.7594; 0.3337 0.1642 0.2555; 0.4997 0.4172 0.2534; 0.4992 0.2542 0.4985; 0.4958 0.9231 0.2567; 0.5142 0.9146 0.7592; 0.8300 0.2545 0.9860; 0.6642 0.9966 0.5037; 0.8313 0.2546 0.5052; 0.6705 0.1620 0.7574; 0.8291 0.4171 0.7523; 0.6654 0.4968 0.9919; 0.8341 0.9162 0.2530; 0.6684 0.4951 0.5044; 0.8299 0.7501 0.5035; 0.6736 0.6613 0.7576", "Ta": "0.0037 0.1682 0.2468; 0.1645 0.7487 0.4884; 0.1625 0.9190 0.7494; 0.3345 0.1700 0.7475; 0.3324 0.6666 0.2391; 0.3384 0.6631 0.7560; 0.6651 0.1666 0.2438; 0.6710 0.6655 0.2427", "Zn": "0.1613 0.4218 0.2531; 0.9990 0.5007 0.0014; 0.1596 0.7496 0.9948; 0.1716 0.9211 0.2453; 0.3418 0.0005 0.0044; 0.5051 0.2546 0.9936; 0.3396 0.0025 0.4939; 0.5068 0.4187 0.7602; 0.3319 0.4914 0.9968; 0.5110 0.7541 0.9881; 0.3338 0.4882 0.5024; 0.5095 0.7539 0.5025; 0.6673 0.9977 0.9939; 0.8380 0.4246 0.2538; 0.8385 0.7504 0.9915; 0.8248 0.9114 0.7611", "N": "0.9950 0.0047 0.1920; 0.1694 0.2416 0.1861; 0.9995 0.1657 0.4367; 0.1597 0.4147 0.4453; 0.0070 0.0098 0.6884; 0.1639 0.2506 0.6898; 0.0000 0.1691 0.9430; 0.1638 0.4109 0.9386; 0.9989 0.5035 0.1923; 0.1633 0.7475 0.1993; 0.9974 0.6657 0.4420; 0.1559 0.9141 0.4523; 0.9972 0.4966 0.6886; 0.1699 0.7489 0.6816; 0.0029 0.6655 0.9339; 0.1584 0.9267 0.9296; 0.3387 0.0047 0.1964; 0.4984 0.2496 0.2003; 0.3319 0.1746 0.4432; 0.5079 0.4149 0.4391; 0.3318 0.9998 0.6972; 0.5035 0.2431 0.6862; 0.3279 0.1718 0.9280; 0.5032 0.4194 0.9474; 0.3392 0.5027 0.1985; 0.5028 0.7547 0.1966; 0.3308 0.6702 0.4285; 0.5061 0.9183 0.4395; 0.3257 0.5028 0.6960; 0.5043 0.7468 0.6952; 0.3331 0.6681 0.9358; 0.4993 0.9186 0.9368; 0.6671 0.0009 0.2030; 0.8352 0.2452 0.1865; 0.6698 0.1670 0.4343; 0.8320 0.4134 0.4459; 0.6637 0.0029 0.6864; 0.8327 0.2480 0.6898; 0.6722 0.1678 0.9409; 0.8287 0.4143 0.9365; 0.6615 0.5019 0.1897; 0.8363 0.7526 0.2015; 0.6747 0.6600 0.4299; 0.8329 0.9167 0.4418; 0.6714 0.5022 0.6870; 0.8322 0.7452 0.6854; 0.6717 0.6595 0.9418; 0.8376 0.9188 0.9480"}}, "run_times": ["one phase's search with PET-MAD, and its r²SCAN+rVV10 relaxations in our DFT code, 2 runs (96 atoms): 136 to 210 s each on 8 vCPUs (AMD EPYC, Intel Xeon).", "r²SCAN+rVV10 relaxations and responses to fields and strains, for 1 phase, in our DFT code (96 atoms): 4,104 s on 16 vCPUs (Intel Xeon).", "the phases relaxed again in r²SCAN, in our DFT code, with steps from PET-MAD (96 atoms): 188 s on 8 vCPUs (Intel Xeon).", "r²SCAN relaxations and responses to fields and strains, for 1 phase, in our DFT code (96 atoms): 5,556 s on 16 vCPUs (Intel Xeon).", "the phases relaxed again in PBEsol, in our DFT code, with steps from PET-MAD (96 atoms): 57 s on 8 vCPUs (AMD EPYC).", "PBEsol relaxations and responses to fields and strains, for 1 phase, in our DFT code (96 atoms): 7,447 s on 16 vCPUs (Intel Xeon).", "the phases relaxed again in LDA, in our DFT code, with steps from PET-MAD (96 atoms): 75 s on 8 vCPUs (AMD EPYC).", "LDA relaxations and responses to fields and strains, for 1 phase, in our DFT code (96 atoms): 2,733 s on 16 vCPUs (Intel Xeon).", "HSE06 relaxations and responses to fields and strains, for 1 phase, in our DFT code (96 atoms): 11,299 s on 16 vCPUs (Intel Xeon)."]}